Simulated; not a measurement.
{"formula": "LaYAu3", "space_group": "Cmcm", "property": "plasma frequency and Fermi velocity", "method": {"name": "r²SCAN", "program": "The DFT code and BoltzTraP2 26.3.1", "known_error": "In our tests on 28 metals, its plasma frequencies missed the measured ones by 13% in the median and were mostly too high, most of all in the magnets Fe and FeSn, at 1.7 and 2.6 times the measured."}, "notes": ["BoltzTraP2 interpolated the bands from 1116 irreducible k-points. The sums over the Fermi surface are at 300 K, without spin–orbit coupling. The plasma frequency is Drude's, unscreened. All electrons are taken to have one mean free path λ, which isn't calculated. Correlations that make electrons heavier are left out."], "values": {"plasma_frequency_eV": 3.48, "rms_fermi_velocity_1e5_m_per_s": 3.76, "resistivity_times_mean_free_path_1e-16_ohm_m2": 16.8, "lowest_plasma_frequency_eV": 2.75, "highest_plasma_frequency_eV": 3.99, "resistivity_times_mean_free_path_along_best_axis_1e-16_ohm_m2": 12.7, "resistivity_times_mean_free_path_along_worst_axis_1e-16_ohm_m2": 25.6}, "structure": {"cell": {"a": 3.788, "b": 28.526, "c": 4.504}, "sites": [["La", "4c", 0, 0.0735, 0.25], ["Y", "4c", 0, 0.7936, 0.25], ["Au", "4c", 0, 0.3758, 0.25], ["Au", "4c", 0, 0.4725, 0.25], ["Au", "4c", 0, 0.6872, 0.25]], "relaxed_in": "r²SCAN", "starting_structure": "a calculated one from the Alexandria database"}, "ground_state": {"method": "r²SCAN", "program": "dft", "energy_above_hull_meV_per_atom": 1, "magnetic_order": "none"}, "notes_on_the_results": {"notes": ["The plasma frequency is 3.99 eV along c, 3.58 along a and 2.75 along b, with a root mean square of 3.48. On their own k-mesh, these sums have 0.80 states per eV and atom at the Fermi level.", "The resistivity times λ is 12.7 × 10⁻¹⁶ Ω m² along c, 16.4 along a and 25.6 along b, with a harmonic mean of 16.8."]}, "run_times": {"this_property": ["r²SCAN single point with band energies, 8 runs (10 atoms, 336 k-points): from 13 s (bands at 85 k-points) to 33 s (bands at 558 k-points) on 16 vCPUs (AMD EPYC), summing to 2.9 min.", "BoltzTraP2, band interpolation and Boltzmann transport, 4 runs (10 atoms): from 4 s (8 bands, 85 irreducible k-points) to 9 s (8 bands, 1,116 irreducible k-points) on 4 vCPUs (AMD EPYC), summing to 22 s.", "Together these used 48 vCPU-minutes."]}}